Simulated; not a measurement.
{"formula": "Gd", "space_group": "P6_3/mmc", "property": "the elastic constants, and the bulk, shear and Young's moduli", "method": {"name": "small strains, starting from the crystal as relaxed in r²SCAN", "program": "our DFT code", "run_in": "r²SCAN", "as_run": ["Our DFT code strained the relaxed crystal, in r²SCAN."], "in_general": "The cell is strained slightly along each independent direction, its atoms are relaxed, and the elastic constants are read from the stresses, in the ground state's own method and magnetic order. The moduli are Hill's means for a dense polycrystal at 0 K. They say how a perfect crystal gives at first, and nothing of when it yields or breaks. Our DFT code, VASP or ABINIT gives the forces and stresses, and our own scripts fit the constants to them. Outside our DFT code they also relax the atoms, and they correct VASP's stress for its cutoff."}, "notes": ["Our DFT code strained the relaxed crystal, in r²SCAN."], "structure": {"cell": {"a": 3.639, "c": 5.908}, "sites": [["Gd", "2c", "1/3", "2/3", 0.25]], "relaxed_in": "r²SCAN", "starting_structure": "a measured one from the Crystallography Open Database"}, "values": {"bulk_modulus_in_GPa": 38, "shear_modulus_in_GPa": 26, "Young's_modulus_in_GPa": 63}, "notes_on_the_results": {"notes": ["Elastic constants in GPa (atoms relaxed under strains of about 2%, x along a and y in the plane of a and b): C₁₁ = 75.9, C₁₂ = 26.3, C₁₃ = 14.6, C₃₃ = 78.7, C₄₄ = 22.9.", "A polycrystal, by Hill's mean: bulk modulus 37.9 GPa, shear modulus 25.5 GPa, Young's modulus 62.5 GPa, Poisson's ratio 0.23."]}, "run_times": {"this_calculation": ["Our DFT code, r²SCAN relaxation in a fixed cell for the elastic constants, 5 runs (2 atoms, 6,776 k-points, spin-polarised): from 29 s (1 step) to 6.3 min (3 steps) on 16 vCPUs (Intel Xeon), summing to 14 min."]}}